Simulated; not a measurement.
{"formula": "YO(NO3)", "space_group": "Pcca", "property": "band gap under pressure", "method": {"name": "r²SCAN+rVV10, from cells of slightly less and more volume with the shape and atoms relaxed, at 0 K", "program": "dft", "known_error": "In our tests of r²SCAN on nine mostly stiff crystals without moments, the gap's dE/d ln V was on average 1.0 eV from the measured one and its dE/dP 7 meV per GPa, though a soft crystal's error per GPa can be many times that."}, "notes": ["Its molecules, chains or layers are only weakly bound to one another, so the modulus, and any slope per GPa, is rough.", "The remaining notes are on the crystal's structure and ground state.", "The gap in r²SCAN+rVV10 is typically 20 to 30% too narrow, by our tests."], "caution": "Some of these results are doubtful; see the notes after them.", "values": {"gap_slope_with_pressure_meV_per_GPa": null, "gap_slope_with_log_volume_eV": null, "least_direct_gap_slope_with_log_volume_eV": null, "hydrostatic_bulk_modulus_GPa": 57.9}, "structure": {"cell": {"a": 5.449, "b": 9.185, "c": 5.45}, "sites": [["Y", "4c", 0, 0.1228, 0.25], ["N", "4c", 0, 0.6434, 0.25], ["O", "4c", 0, 0.5136, 0.25], ["O", "4d", 0.25, 0, 0.0105], ["O", "8f", 0.1404, 0.2823, 0.8926]], "relaxed_in": "r²SCAN+rVV10", "starting_structure": "a calculated one from the Materials Project"}, "ground_state": {"method": "r²SCAN+rVV10", "program": "dft", "energy_above_hull_meV_per_atom": 0, "band_gap_eV": 3.3, "magnetic_order": "none"}, "notes_on_the_results": {"notes": ["With 2% less and more volume (steps of 0.02 in ln V), and the shape and atoms relaxed, the pressure changes by +1.33 and −0.99 GPa, which is a bulk modulus of 57.9 GPa. Each 1% of volume changes a by 0.14%, b by 0.71% and c by 0.15%.", "The r²SCAN+rVV10 gap changes by −60 meV when squeezed and by +47 meV when stretched. Those make no single slope. The squeezed side alone gives a dE/d ln V of 2.98 eV and the stretched side 2.33, and neither counts as a result.", "The least direct gap changes by −62 meV when squeezed and by +22 meV when stretched. Those make no single slope. The squeezed side alone gives a dE/d ln V of 3.09 eV and the stretched side 1.11, and neither counts as a result.", "The remaining notes are on the crystal's structure and ground state.", "Only estimates put some other structures of this formula higher, so one may still be lower. They rest partly on a stored DFT result in the DFT code's r²SCAN, shifted by a fit to the scale of the DFT code's r²SCAN+rVV10, and partly on a structure that a learned potential relaxed, and DFT didn't."]}, "run_times": {"this_property": ["r²SCAN+rVV10 relaxation in a fixed cell, 8 runs (24 atoms, 150 k-points): from 9 s (1 step) to 21 s (5 steps) on 16 vCPUs, summing to 2.2 min.", "r²SCAN+rVV10 single point with band energies, 3 runs (24 atoms, 36 k-points): from 7 s to 9 s (both of those: bands at 26 k-points) on 16 vCPUs (AMD EPYC), summing to 24 s.", "Together these used 42 vCPU-minutes."]}}